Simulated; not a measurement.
{"formula": "Sr2CoRhSi2", "space_group": "P-4m2", "property": "relaxed structure and formation energy", "method": {"name": "r²SCAN+rVV10", "program": "dft", "known_error": "On layered crystals in our tests, it missed measured formation enthalpies by 0.08 eV per atom and volumes by 1.9% on average. Its competing phases and elements may have used any of our builds. Put on one zero, their energies agreed within 0.13 meV per atom in nine of ten, but about one magnetic run in fifty ended in another state."}, "notes": ["A learned potential took the relaxation's first steps, and DFT finished it. No distortion of lower symmetry was looked for, except any that an order of spins or orbitals brings, so the crystal may be unstable against one.", "The hull is built from a list of measured and predicted phases of these elements, in the same method. Most of those were relaxed by a learned potential and then loosely by DFT, which in a few left the potential's cell as it was.", "In our tests the cohesive energies of 22 transition metals missed by 0.4 eV per atom on average, and a compound carries its elements' errors in proportion.", "The states at the Fermi level are averaged over about 0.1 eV.", "Our list of phases has no other structure of this formula, so none was compared.", "r²SCAN puts the magnetic metals Cr, Fe and Co too low in energy beside many of their compounds, so one that has been made can seem unstable, most of all where that element is among its competing phases. In our tests, the formation energies of CoSb, Co₂P, Zr₂Co, HfCo₂, FeGe, FeSi and Cr₃Si lay about 0.1 to 0.2 eV per atom above measured ones, but those of Pt's alloys with Cr or Fe (CrPt₃, FePt, FePt₃ and Fe₃Pt) lay about as far below."], "caution": "Some of these results are doubtful; see the notes after them.", "values": {"formation_energy_eV_per_atom": -0.609, "energy_above_hull_meV_per_atom": 25, "cohesive_energy_eV_per_atom": 4.66, "band_gap_eV": 0.0, "states_at_fermi_level_per_eV_per_atom": 0.45, "unenhanced_sommerfeld_coefficient_mJ_per_K2_per_mol_of_atoms": 1.07, "density_g_per_cm3": 4.64, "volume_Å3_per_atom": 23.48, "magnetic_order": "none", "dimensions_of_bonding": 2, "is_polar": false, "nearest_neighbours_Å": {"Co–Si": 2.31, "Rh–Si": 2.31, "Sr–Si": 3.2}, "neighbours": {"Sr": "4 Si at 3.20 Å, 2 Co at 3.36 Å, 2 Rh at 3.36 Å and 4 Sr at 3.98 Å [1 more Si at 3.90 Å]", "Co": "4 Si at 2.31 Å, 4 Rh at 2.81 Å and 4 Sr at 3.36 Å", "Rh": "4 Si at 2.31 Å, 4 Co at 2.81 Å and 4 Sr at 3.36 Å", "Si": "2 Co at 2.31 Å, 2 Rh at 2.31 Å and 4 Sr at 3.20 Å"}, "shortest_distances_of_other_pairs_Å": {"Si–Si": 3.68, "Co–Co": 3.98, "Rh–Rh": 3.98}, "lowest_mixture_of_other_formulas": [{"formula": "SrRh2Si2", "space_group": "I4/mmm", "share_of_atoms": 0.417, "formation_energy_eV_per_atom": -0.981, "structure_is_by_analogy": true}, {"formula": "Sr2Si", "space_group": "Pnma", "share_of_atoms": 0.25, "formation_energy_eV_per_atom": -0.48, "structure_is_from": "the Materials Project"}, {"formula": "SrCoSi", "space_group": "P4/nmm", "share_of_atoms": 0.25, "formation_energy_eV_per_atom": -0.421, "structure_is_by_analogy": true}, {"formula": "Co", "share_of_atoms": 0.083}], "energy_above_that_mixture_meV_per_atom": 25}, "structure": {"cell": {"a": 3.977, "c": 8.906}, "sites": [["Sr", "2g", 0, 0.5, 0.3045], ["Co", "1a", 0, 0, 0], ["Rh", "1b", 0.5, 0.5, 0], ["Si", "2g", 0, 0.5, 0.8671]], "relaxed_in": "r²SCAN+rVV10", "before_relaxation": {"source": "a calculated one from the Open Quantum Materials Database", "space_group": "P-4m2", "cell": {"a": 4.011, "c": 8.76}, "sites": [["Sr", "2g", 0, 0.5, 0.3087], ["Co", "1a", 0, 0, 0], ["Rh", "1b", 0.5, 0.5, 0], ["Si", "2g", 0, 0.5, 0.8631]]}}, "notes_on_the_results": {"notes": ["The strongest bonds, judged by their lengths, form layers, and the shortest contact between those is Sr–Sr at 4.48 Å.", "The formation energy is relative to fcc Sr (ferromagnetic in r²SCAN+rVV10, unlike the real metal; the moments lower that metal by about 8 meV per Sr atom), ferromagnetic fcc Co (lower in r²SCAN+rVV10 than its usual form), fcc Rh and diamond Si.", "No lower state came from starting with parallel or opposed spins.", "The Sr–Sr contact of 4.48 Å isn't counted as a bond, but is at most 5% longer than the bonds in Sr metal, so the crystal's bonding may well be three-dimensional after all."]}, "run_times": {"relaxation_and_ground_state": ["The learned potential PET-OMat, first guess at the structure, which DFT may not use (6 atoms): 8 s on 4 vCPUs (AMD EPYC).", "r²SCAN+rVV10 single point, 8 runs: from 9 s (6 atoms, 256 k-points, light settings) to 53 s (12 atoms, 128 k-points, spin-polarised, light settings) on 4 vCPUs (AMD EPYC), summing to 3.3 min.", "r²SCAN+rVV10 single point (12 atoms, 128 k-points, spin-polarised, light settings): 13 s on 16 vCPUs (AMD EPYC).", "r²SCAN+rVV10 relaxation, 2 runs (6 atoms, 294 k-points): 22 s (4 steps) and 25 s (6 steps) on 4 vCPUs (AMD EPYC).", "r²SCAN+rVV10 relaxation (6 atoms, 648 k-points, 5 steps): 12 s on 16 vCPUs (AMD EPYC).", "r²SCAN+rVV10 single point with band energies (6 atoms, 294 k-points, bands at 160 k-points): 10 s on 16 vCPUs (AMD EPYC).", "Together these used 26 vCPU-minutes."]}}